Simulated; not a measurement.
{"formula": "Sr3CuPtO6", "space_group": "C2/c", "property": "infrared spectrum", "method": {"name": "r²SCAN, from the harmonic vibrations at Γ and the Born charges, with those charges from Berry phases, and with the electronic permittivity in HSE06", "program": "dft", "known_error": "In our tests of r²SCAN on 200 measured infrared and Raman lines of 41 crystals, half of the frequencies were within 1.6% and nine in ten within 7%, soft ones worst, but no intensity was compared with a measurement; none of those tests was on a magnet."}, "notes": ["In our tests HSE06's electronic permittivity was 5% below the measured one in MnO, and 7 to 25% below PBEsol+U's in four oxides.", "By symmetry, the optical modes are 14Ag + 16Bg, seen in Raman spectra alone; and 16Au + 17Bu, seen in infrared spectra alone.", "Only a few kinds of bond are examined in naming a mode's motion, so it may also stretch others.", "The magnetic order has less symmetry than the atoms, and the modes are averaged over its domains, so any splitting that it causes is left out.", "The lines are at their harmonic, transverse frequencies. Stability away from Γ wasn't calculated. Intensities are areas, averaged over directions and for a mole of the formula as it's written. A relative one has the largest as 100, and is null where symmetry forbids the line. Brackets give the direction of the field that is absorbed. Only the main shares of the kinetic energy are given.", "The values leave out spin–orbit coupling.", "The remaining notes are on the crystal's structure and ground state.", "r²SCAN can choose the wrong magnetic order, or give one to a crystal that really has none."], "caution": "Some of these results are doubtful; see the notes after them.", "values": {"infrared_active_lines": 33, "strongest_line_cm-1": 514, "its_intensity_km_per_mol": 888, "total_intensity_km_per_mol": 5813, "highest_polar_longitudinal_frequency_cm-1": 632, "lines": [{"frequency_cm-1": 104, "symmetry": "Bg", "relative_intensity": null, "raman_active": true, "kinetic_energy": "Sr 76%, Cu 15%"}, {"frequency_cm-1": 105, "symmetry": "Bu (⊥ b)", "relative_intensity": 1, "raman_active": false, "kinetic_energy": "Sr 77%, Pt 15%"}, {"frequency_cm-1": 106, "symmetry": "Au (∥ b)", "relative_intensity": 1, "raman_active": false, "kinetic_energy": "Sr 76%"}, {"frequency_cm-1": 111, "symmetry": "Bu (⊥ b)", "relative_intensity": 6, "raman_active": false, "kinetic_energy": "Sr 69%, Pt 22%"}, {"frequency_cm-1": 113, "symmetry": "Ag", "relative_intensity": null, "raman_active": true, "kinetic_energy": "Cu 60%, Sr 36%"}, {"frequency_cm-1": 115, "symmetry": "Ag", "relative_intensity": null, "raman_active": true, "kinetic_energy": "Sr 95%"}, {"frequency_cm-1": 119, "symmetry": "Bg", "relative_intensity": null, "raman_active": true, "kinetic_energy": "Sr 89%"}, {"frequency_cm-1": 122, "symmetry": "Bu (⊥ b)", "relative_intensity": 2, "raman_active": false, "kinetic_energy": "Pt 47%, Sr 41%"}, {"frequency_cm-1": 127, "symmetry": "Ag", "relative_intensity": null, "raman_active": true, "kinetic_energy": "Sr 94%"}, {"frequency_cm-1": 128, "symmetry": "Au (∥ b)", "relative_intensity": 0, "raman_active": false, "kinetic_energy": "Pt 65%, Sr 18%"}, {"frequency_cm-1": 136, "symmetry": "Bu (⊥ b)", "relative_intensity": 8, "raman_active": false, "kinetic_energy": "Sr 72%"}, {"frequency_cm-1": 137, "symmetry": "Bg", "relative_intensity": null, "raman_active": true, "kinetic_energy": "Cu 36%, Sr 35%, O 29%"}, {"frequency_cm-1": 140, "symmetry": "Au (∥ b)", "relative_intensity": 2, "raman_active": false, "kinetic_energy": "Cu 37%, Sr 31%, Pt 28%"}, {"frequency_cm-1": 146, "symmetry": "Bg", "relative_intensity": null, "raman_active": true, "kinetic_energy": "Sr 88%"}, {"frequency_cm-1": 151, "symmetry": "Ag", "relative_intensity": null, "raman_active": true, "kinetic_energy": "Sr 71%, Cu 20%"}, {"frequency_cm-1": 153, "symmetry": "Au (∥ b)", "relative_intensity": 30, "raman_active": false, "kinetic_energy": "Sr 59%, Pt 18%"}, {"frequency_cm-1": 158, "symmetry": "Au (∥ b)", "relative_intensity": 0, "raman_active": false, "kinetic_energy": "Sr 40%, Pt 35%, Cu 18%"}, {"frequency_cm-1": 168, "symmetry": "Bu (⊥ b)", "relative_intensity": 39, "raman_active": false, "kinetic_energy": "Sr 57%, Pt 25%"}, {"frequency_cm-1": 173, "symmetry": "Bg", "relative_intensity": null, "raman_active": true, "kinetic_energy": "Sr 91%"}, {"frequency_cm-1": 175, "symmetry": "Bu (⊥ b)", "relative_intensity": 0, "raman_active": false, "kinetic_energy": "Sr 45%, Cu 27%, Pt 19%"}, {"frequency_cm-1": 186, "symmetry": "Ag", "relative_intensity": null, "raman_active": true, "kinetic_energy": "Sr 77%"}, {"frequency_cm-1": 186, "symmetry": "Au (∥ b)", "relative_intensity": 3, "raman_active": false, "kinetic_energy": "Sr 68%, Pt 25%"}, {"frequency_cm-1": 188, "symmetry": "Bg", "relative_intensity": null, "raman_active": true, "kinetic_energy": "Sr 52%, Cu 26%, O 22%"}, {"frequency_cm-1": 195, "symmetry": "Bg", "relative_intensity": null, "raman_active": true, "kinetic_energy": "O 45%, Sr 29%, Cu 26%"}, {"frequency_cm-1": 197, "symmetry": "Au (∥ b)", "relative_intensity": 8, "raman_active": false, "kinetic_energy": "Sr 61%, Pt 31%"}, {"frequency_cm-1": 198, "symmetry": "Bu (⊥ b)", "relative_intensity": 1, "raman_active": false, "kinetic_energy": "Sr 45%, Cu 33%"}, {"frequency_cm-1": 204, "symmetry": "Bg", "relative_intensity": null, "raman_active": true, "kinetic_energy": "O 73%, Sr 24%"}, {"frequency_cm-1": 216, "symmetry": "Ag", "relative_intensity": null, "raman_active": true, "kinetic_energy": "O 93%"}, {"frequency_cm-1": 247, "symmetry": "Ag", "relative_intensity": null, "raman_active": true, "kinetic_energy": "O 82%, Sr 16%"}, {"frequency_cm-1": 265, "symmetry": "Bg", "relative_intensity": null, "raman_active": true, "kinetic_energy": "O 66%, Cu 26%"}, {"frequency_cm-1": 267, "symmetry": "Bu (⊥ b)", "relative_intensity": 14, "raman_active": false, "kinetic_energy": "Cu 51%, O 24%, Pt 22%"}, {"frequency_cm-1": 280, "symmetry": "Bu (⊥ b)", "relative_intensity": 1, "raman_active": false, "kinetic_energy": "O 88%"}, {"frequency_cm-1": 294, "symmetry": "Ag", "relative_intensity": null, "raman_active": true, "kinetic_energy": "O 99%", "motion": "stretches Cu–O"}, {"frequency_cm-1": 299, "symmetry": "Au (∥ b)", "relative_intensity": 0, "raman_active": false, "kinetic_energy": "O 97%"}, {"frequency_cm-1": 314, "symmetry": "Bg", "relative_intensity": null, "raman_active": true, "kinetic_energy": "O 89%"}, {"frequency_cm-1": 328, "symmetry": "Ag", "relative_intensity": null, "raman_active": true, "kinetic_energy": "O 98%"}, {"frequency_cm-1": 328, "symmetry": "Bu (⊥ b)", "relative_intensity": 21, "raman_active": false, "kinetic_energy": "O 85%"}, {"frequency_cm-1": 335, "symmetry": "Au (∥ b)", "relative_intensity": 17, "raman_active": false, "kinetic_energy": "O 92%"}, {"frequency_cm-1": 348, "symmetry": "Au (∥ b)", "relative_intensity": 5, "raman_active": false, "kinetic_energy": "O 98%", "motion": "stretches Cu–O"}, {"frequency_cm-1": 350, "symmetry": "Bu (⊥ b)", "relative_intensity": 14, "raman_active": false, "kinetic_energy": "O 93%"}, {"frequency_cm-1": 351, "symmetry": "Bg", "relative_intensity": null, "raman_active": true, "kinetic_energy": "O 94%"}, {"frequency_cm-1": 373, "symmetry": "Bu (⊥ b)", "relative_intensity": 10, "raman_active": false, "kinetic_energy": "O 89%"}, {"frequency_cm-1": 374, "symmetry": "Ag", "relative_intensity": null, "raman_active": true, "kinetic_energy": "O 95%"}, {"frequency_cm-1": 379, "symmetry": "Bg", "relative_intensity": null, "raman_active": true, "kinetic_energy": "O 78%, Cu 21%", "motion": "stretches Cu–O"}, {"frequency_cm-1": 380, "symmetry": "Au (∥ b)", "relative_intensity": 11, "raman_active": false, "kinetic_energy": "O 91%"}, {"frequency_cm-1": 392, "symmetry": "Au (∥ b)", "relative_intensity": 10, "raman_active": false, "kinetic_energy": "O 95%"}, {"frequency_cm-1": 414, "symmetry": "Bu (⊥ b)", "relative_intensity": 43, "raman_active": false, "kinetic_energy": "O 85%", "motion": "stretches Cu–O"}, {"frequency_cm-1": 440, "symmetry": "Bg", "relative_intensity": null, "raman_active": true, "kinetic_energy": "O 77%, Cu 23%", "motion": "stretches Cu–O"}, {"frequency_cm-1": 446, "symmetry": "Bu (⊥ b)", "relative_intensity": 88, "raman_active": false, "kinetic_energy": "O 83%", "motion": "stretches Cu–O"}, {"frequency_cm-1": 472, "symmetry": "Ag", "relative_intensity": null, "raman_active": true, "kinetic_energy": "O 100%", "motion": "stretches Cu–O"}, {"frequency_cm-1": 500, "symmetry": "Au (∥ b)", "relative_intensity": 4, "raman_active": false, "kinetic_energy": "O 95%", "motion": "stretches Cu–O"}, {"frequency_cm-1": 514, "symmetry": "Bu (⊥ b)", "relative_intensity": 100, "raman_active": false, "kinetic_energy": "O 86%", "motion": "stretches Pt–O"}, {"frequency_cm-1": 514, "symmetry": "Au (∥ b)", "relative_intensity": 34, "raman_active": false, "kinetic_energy": "O 90%", "motion": "stretches Pt–O"}, {"frequency_cm-1": 533, "symmetry": "Bu (⊥ b)", "relative_intensity": 44, "raman_active": false, "kinetic_energy": "O 90%", "motion": "stretches Pt–O"}, {"frequency_cm-1": 542, "symmetry": "Au (∥ b)", "relative_intensity": 50, "raman_active": false, "kinetic_energy": "O 89%", "motion": "stretches Pt–O"}, {"frequency_cm-1": 563, "symmetry": "Bu (⊥ b)", "relative_intensity": 60, "raman_active": false, "kinetic_energy": "O 90%", "motion": "stretches Pt–O"}, {"frequency_cm-1": 566, "symmetry": "Au (∥ b)", "relative_intensity": 25, "raman_active": false, "kinetic_energy": "O 90%", "motion": "stretches Pt–O"}, {"frequency_cm-1": 578, "symmetry": "Ag", "relative_intensity": null, "raman_active": true, "kinetic_energy": "O 100%", "motion": "stretches Pt–O"}, {"frequency_cm-1": 587, "symmetry": "Bg", "relative_intensity": null, "raman_active": true, "kinetic_energy": "O 100%", "motion": "stretches Pt–O"}, {"frequency_cm-1": 593, "symmetry": "Ag", "relative_intensity": null, "raman_active": true, "kinetic_energy": "O 100%", "motion": "stretches Pt–O"}, {"frequency_cm-1": 603, "symmetry": "Bg", "relative_intensity": null, "raman_active": true, "kinetic_energy": "O 100%", "motion": "stretches Pt–O"}, {"frequency_cm-1": 609, "symmetry": "Bg", "relative_intensity": null, "raman_active": true, "kinetic_energy": "O 99%", "motion": "stretches Pt–O"}, {"frequency_cm-1": 621, "symmetry": "Ag", "relative_intensity": null, "raman_active": true, "kinetic_energy": "O 100%", "motion": "stretches Pt–O"}]}, "structure": {"cell": {"a": 9.344, "b": 9.744, "c": 6.687, "beta": 91.55}, "sites": [["Sr", "4e", 0, 0.1008, 0.25], ["Sr", "8f", 0.1855, 0.426, 0.3768], ["Cu", "4e", 0, 0.6943, 0.25], ["Pt", "4c", 0.25, 0.25, 0], ["O", "8f", 0.0557, 0.3382, 0.0358], ["O", "8f", 0.146, 0.072, 0.9288], ["O", "8f", 0.2091, 0.3134, 0.7151]], "relaxed_in": "r²SCAN", "starting_structure": "a measured one from the Crystallography Open Database"}, "ground_state": {"method": "r²SCAN", "program": "dft", "energy_above_hull_meV_per_atom": 0, "magnetic_order": "antiferromagnetic"}, "notes_on_the_results": {"notes": ["The second strongest line, at 446 cm⁻¹, is 88% as strong as the strongest, so a small error could make them change places.", "The Born charges, as means over directions and each element's atoms, are 2.65 for Sr, 1.62 for Cu, 2.34 for Pt and −1.99 for O. A line's dipole needn't follow from the mean Born charges, since their principal values run from 2.11 to 3.10 for Sr, from 0.52 to 3.05 for Cu, from 1.46 to 3.34 for Pt and from −3.03 to −1.16 for O.", "The remaining notes are on the crystal's structure and ground state.", "Without a U, the gap in r²SCAN of a compound with moments on an open d shell can be several times too narrow."]}, "run_times": {"this_property": ["r²SCAN finite-difference Γ-point phonons with their ground state (44 atoms, 40 k-points, spin-polarised): 5.2 h on 16 vCPUs (AMD EPYC).", "r²SCAN single point with Berry-phase polarisation, 67 runs (44 atoms, 96 k-points, spin-polarised): 14 to 27 min each on 16 vCPUs (AMD EPYC), summing to 19 h.", "HSE06 single point (44 atoms, 18 k-points, spin-polarised): 2.9 min on 16 vCPUs (AMD EPYC).", "HSE06 DFPT permittivity and Born charges with their ground state (44 atoms, 18 k-points, spin-polarised): 1.8 h on 32 vCPUs (AMD EPYC).", "Together these used 440 vCPU-hours."]}}